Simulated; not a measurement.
{"formula": "AgAuO2", "space_group": "P2_1/c", "property": "point defect", "of": {"defect": "Cl on O's site"}, "method": {"name": "r²SCAN supercell at one k-point, searched from several starting structures in PBEsol, corrected for its size, and set against HSE06's band edges", "program": "VASP 6.6.1, with our DFT code for the band edges and the permittivity, and pydefect 0.10.1 for the correction"}, "notes": ["Charges from +1 to −1 were calculated, in a supercell of 64 atoms whose images lie 10.3 Å apart. There, at one mean-value k-point, away from Γ, VASP relaxed eleven defect structures with PBEsol, and then, with r²SCAN, the best at each charge that the defect held. A relaxation stops, often at its first step in the second functional, once it is predicted to gain under 4 meV more in the first or 8 meV in the second, and that gain is counted. One that runs out of steps may have up to 50 meV left. The size correction (after Kumagai and Oba) uses a static permittivity of 8.6 to 17.8 by axis.", "The remaining notes are on the crystal's structure and ground state.", "r²SCAN puts Cu's and Ag's filled d levels too high, so such a compound's gap is typically 0.8 to 1.5 eV too narrow, and can close."], "caution": "Some of these results are doubtful; see the notes after them.", "structure": {"cell": {"a": 5.663, "b": 3.852, "c": 5.478, "beta": 104.6}, "sites": [["Ag", "2a", 0, 0, 0], ["Au", "2d", 0.5, 0, 0.5], ["O", "4e", 0.3021, 0.2062, 0.7202]], "relaxed_in": "r²SCAN", "starting_structure": "a calculated one from the Materials Project"}, "values": {"host_band_gap_eV": 1.81, "stable_charges": [1, 0, -1], "further_charges_may_be_stable": true, "transition_levels": [{"charges": "+1/0", "above_valence_band_eV": 1.57, "below_conduction_band_eV": 0.24, "kind": "probably a shallow donor"}, {"charges": "0/-1", "above_valence_band_eV": null, "below_conduction_band_eV": null}], "formation_energy_with_fermi_level_at_valence_band_top_eV": {"+1": 0.94, "0": 2.51, "-1": 4.16}, "formation_energy_with_fermi_level_in_mid_gap_eV": 1.85, "growth_for_these_energies": {"chemical_potentials_from_elements_at_0_K_eV": {"Cl": -1.2, "O": -0.37}, "in_equilibrium_with": ["Cl₂ gas at 1000 K and 1 bar", "solid AgAu (structure by analogy)"]}, "unpaired_electrons": {"+1": 0, "0": 1, "-1": 2}}, "ground_state": {"method": "r²SCAN", "program": "our DFT code", "energy_above_hull_meV_per_atom": 0, "magnetic_order": "none"}, "notes_on_the_results": {"notes": ["Aligned by the mean electrostatic potential, HSE06's valence-band top lies 0.76 eV below r²SCAN's, and its conduction-band bottom 0.30 eV above r²SCAN's, whose gap is 0.76 eV with the supercell's settings. These values leave out spin–orbit coupling, which widens the ground state's gap by 0.03 eV. Unless it is said below, a deep level stays put while those edges move, so its depth changes by that edge's shift.", "At a charge of 0 and −1 the electron has a wide orbital made of the band's own states, so that electron's energy is counted from the conduction-band bottom, and moves with it from r²SCAN to HSE06. It isn't clear whether one of its orbitals shifts with a band edge from r²SCAN to HSE06, which leaves its acceptor level (between 1.46 and 1.81 eV above the valence-band top) unsettled.", "At a charge of +1, it has 2 Au at 2.35 Å and 2 Ag at 2.54 to 2.77 Å, where O had 2 Au at 2.01 Å and 2 Ag at 2.15 to 2.69 Å, and lies 0.4 Å off the site, and 2 Ag atoms have moved 0.5 to 0.7 Å off their sites. At a charge of 0, with one unpaired electron and 35% of the atoms' spin on two Au and one O, it has 2 Au at 2.36 to 2.41 Å and 2 Ag at 2.53 to 2.75 Å, where O had 2 Au at 2.01 Å and 2 Ag at 2.15 to 2.69 Å, and lies 0.5 Å off the site, and 2 Ag atoms have moved 0.6 to 0.7 Å off their sites. At a charge of −1, with two unpaired electrons and 45% of the atoms' spin on two Au and one O, it has 2 Au at 2.46 to 2.49 Å, 3 Ag at 2.53 to 3.02 Å and 2 O at 2.93 to 3.00 Å, where O had 2 Au at 2.01 Å, 2 Ag at 2.15 to 2.69 Å and 2 O at 2.76 Å, and lies 0.6 Å off the site, and one Ag atom has moved 0.8 Å off its site.", "By these energies the crystal can't form from O₂ at 1000 K and 1 bar (−1.10 eV for O), so the growth that needs the least of that gas is taken, whether or not it is the best.", "The following capture's numbers are only for information, and aren't settled, since a carrier has a wide orbital, which so small a cell confines. At a charge of 0 the defect can capture a hole from the valence-band top, which frees 1.57 eV. The atoms then move, by 1.2 amu^½ Å in mass-weighted distance, and give 0.10 eV to phonons, so the emission peaks at 1.47 eV. Of that relaxation, 0.04 eV is the correction for the cell's size, mostly for the ions' polarisation beyond it. The motion and its forces are only those within the cell. They relax too little within the cell for the phonons' energy to be told from noise, but by a classical estimate the band is 0.17 eV wide at half its height at 300 K. As it came, that energy is 44 meV, for a Huang–Rhys factor of 2.3, which is only for information. The two states' parabolas cross 5.3 eV up, which is the classical barrier to capture without light. Any error in HSE06's gap passes into these energies.", "At a charge of −1 the extra electrons spread widely from each of the search's usual starting structures that settled in PBEsol, whose conduction band lies too low. So four distorted starting structures were relaxed again at a k-point where that band lies 0.35 eV higher. The lowest structure that kept those electrons localised gave no such state back at the usual k-point, with its atoms held. A DX centre isn't ruled out.", "These numbers aren't settled, and are only for information. Counted from the valence-band top, the runs put the level (0/−1) at 1.65 eV.", "The supercell's shape and volume were held, and the strain around this Cl reaches its images, so the formation energies may be too high or too low.", "The level (+1/0) is probably shallow, since nearly all of its depth is the correction for the cell's size. The charge 0 is stable by only 0.04 eV, which is within this method's error, so it may not be stable at all. Each charge's spin was chosen at a k-point that splits degenerate levels, and in PBEsol unless another came close there, so a higher one may be the true one. Only the nearest neighbours are listed, so longer bonds may be left out.", "The remaining notes are on the crystal's structure and ground state.", "Only estimates put some other structures of this formula higher, so one may still be lower. They rest partly on a stored DFT result in VASP's r²SCAN, shifted by a fit to the scale of our DFT code's r²SCAN, and partly on a structure that a learned potential relaxed, and DFT didn't."], "on_the_method": {"known_error": "Twenty donors' levels were 0.15 eV from measured ones on average, but the seven deeper than 0.1 eV were 0.4 off and the worst 1.4; formation energies were 0.5 eV off for Schottky and Frenkel pairs, nearly all in halides, and a like calculation of neutral oxygen vacancies was 0.8 eV off."}}, "run_times": {"this_property": ["Our DFT code, r²SCAN single point (8 atoms, 90 k-points): 6 s on 4 vCPUs (AMD EPYC).", "Our DFT code, HSE06 single point with band energies (8 atoms, 147 k-points, bands at 3 k-points): 68 s on 16 vCPUs (AMD EPYC).", "Our DFT code, r²SCAN single point with band energies (8 atoms, 160 k-points, bands at 4 k-points): 8 s on 4 vCPUs (AMD EPYC).", "Our DFT code, r²SCAN DFPT Γ-point phonons, permittivity and Born charges with their ground state (8 atoms, 210 k-points, further k-points of its own for the field's response): 49 s on 16 vCPUs (AMD EPYC).", "pydefect, finite-size charge corrections, 15 runs: 2 to 3 s each on 4 vCPUs (AMD EPYC), summing to 35 s.", "Its runs, timed or not, include those on the perfect crystal, and any on an element, but not those behind its hull of competing phases."]}}